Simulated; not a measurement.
{"formula": "MgWO4", "space_group": "P2/c", "property": "relaxed structure and ground state", "method": {"name": "HSEsol", "program": "dft", "in_general": "The crystal is relaxed with density functional theory in a plane-wave PAW code, using HSEsol, a hybrid of PBEsol with a quarter of exact exchange at short range, with spin. DFT starts from a learned potential's guess (PET-MAD or PET-OMat) where that lies near the starting structure, and from the starting structure too where the guess goes far. A few collinear magnetic orders are tried wherever a moment survives, and the relaxation keeps the starting symmetry unless such an order lowers it. All this is at 0 K, for perfectly ordered crystals, without zero-point energy, spin–orbit coupling, a Hubbard U or long-range dispersion forces. Here r²SCAN relaxes each crystal first and searches its magnetic orders. HSEsol then relaxes it again on a coarser k-mesh, and its energy is corrected to the usual mesh by the change that r²SCAN shows between the two. In HSE06, where we tested it, that leaves an error of about 2 meV per atom in an insulator, and up to 20 in a metal. Where both functionals give a crystal no moments and a gap of over 0.15 eV, and r²SCAN shows that the coarser mesh displaces its structure, that is corrected in the same way.", "caveats": ["HSEsol keeps HSE06's screening length, which HSE06's authors chose partly by its agreement with 13 solids' measured band gaps, and this crystal may have been among them."]}, "structure": {"cell": {"a": 4.661, "b": 5.635, "c": 4.886, "beta": 90.6}, "sites": [["Mg", "2e", 0, 0.1723, 0.25], ["W", "2f", 0.5, 0.6822, 0.25], ["O", "4g", 0.2431, 0.123, 0.6004], ["O", "4g", 0.285, 0.3934, 0.0635]], "relaxed_in": "HSEsol", "starting_structure": "a measured one from the Crystallography Open Database", "before_relaxation": {"space_group": "P2/c", "cell": {"a": 4.695, "b": 5.683, "c": 4.937, "beta": 90.93}, "sites": [["Mg", "2e", 0, 0.175, 0.25], ["W", "2f", 0.5, 0.6818, 0.25], ["O", "4g", 0.245, 0.123, 0.599], ["O", "4g", 0.28, 0.394, 0.065]]}}, "values": {"volume_Å3_per_atom": 10.69, "density_g_per_cm3": 7.04, "formation_energy_eV_per_atom": -2.522, "band_gap_eV": 4.96, "least_direct_gap_eV": 5.06, "magnetic_order": "none"}, "measured": ["Measured at an unlisted temperature: a = 4.695 Å, b = 5.683 Å, c = 4.937 Å and β = 90.93° (Zeitschrift für Kristallographie 207, 193, 1993; COD 9013903). The relaxed volume is 2.6% smaller. In the measured cell, the relaxed fractional coordinates put every atom within 0.03 Å of its measured place."], "notes_on_the_results": {"notes": ["Relaxed MgWO₄: space group P2/c, 12 atoms in the primitive cell, 10.69 Å³ per atom, 7.04 g/cm³", "Neighbours: Mg has 6 O (2 at 2.04, 2 at 2.06 and 2 at 2.15 Å) [MgO₆ octahedron, angles 78 to 105°]. W has 6 O (2 at 1.78, 2 at 1.89 and 2 at 2.11 Å) [WO₆ octahedron, uneven bonds, angles 74 to 104°]. O1 has 1 W at 1.78 Å and 2 Mg at 2.06 and 2.15 Å. O2 has 2 W at 1.89 and 2.11 Å and 1 Mg at 2.04 Å. The shortest Mg–Mg distance is 3.12 Å, W–W 3.19 Å and Mg–W 3.46 Å.", "Formation energy: −2.522 eV per atom, from hcp Mg (space group P6_3/mmc), bcc W (space group Im-3m) and O₂ molecules.", "Magnetism: no moments.", "r²SCAN had relaxed the crystal to 10.93 Å³ per atom.", "Band gap (HSEsol): 4.96 eV, indirect, from a point near k = (0.26, 0, −0.28) to the zone-boundary point k = (0, 0.5, 0). The least direct gap is 5.06 eV, at the zone-boundary point k = (0, 0.5, 0). On this structure r²SCAN's gap is 3.94 eV, and its least direct gap is 4.04 eV. Here k is in the reciprocal axes of the conventional cell."]}, "run_times": {"this_calculation": ["r²SCAN single point, 4 runs (12 atoms): from 3 s (36 k-points) to 16 s (72 k-points, spin-polarised) on 4 vCPUs (Intel Xeon), summing to 43 s.", "r²SCAN relaxation (12 atoms, 72 k-points, 6 steps): 22 s on 4 vCPUs (Intel Xeon).", "HSEsol relaxation (12 atoms, 36 k-points, 5 steps): 1.9 min on 16 vCPUs (Intel Xeon).", "r²SCAN single point with band energies (12 atoms, 72 k-points, bands at 163 k-points): 6 s on 16 vCPUs (Intel Xeon).", "r²SCAN single point with band energies, 2 runs (12 atoms, 72 k-points): 5 s (bands at 30 k-points) and 5 s (bands at 10 k-points) on 4 vCPUs (Intel Xeon).", "HSEsol single point with band energies (12 atoms, 48 k-points, bands at 4 k-points): 34 s on 16 vCPUs (Intel Xeon).", "Together these used 46 vCPU-minutes."]}}